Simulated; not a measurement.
{"film": "amorphous In–Ga–Zn oxide (In:Ga:Zn = 1:3:6)", "defect": "an oxygen vacancy", "method": "Plane-wave PAW DFT in VASP 6.6.1, with the potentials In_d, Ga_d_GW, Zn, O and H, at 450 eV, in a periodic amorphous cell of about 72 metal atoms, made self-consistent at the one k-point (¼, ¼, ¼). Each run begins with a rough one in PBEsol, which in a charged cell gives a BRMIX warning, as it starts from neutral atoms. Every run is a single point at a structure that r²SCAN relaxed in our DFT code, in a cell that a learned potential had quenched. A defect's structure is a minimum from a search about one site. It needn't be the lowest there, nor its charge the stable one. The cell has one defect for about 100 O, and a uniform background cancels any charge. Its O are matched to the perfect film's by the least movement, which also names any vacant site, and a distance from the defect is from the nearest of that site and its H. The O K edge is the absorption of X-rays by one O's 1s electron, in the dipole approximation, as the mean of three polarisations. The cell is made self-consistent, without spin, with a whole 1s electron or half of one taken from that O and from the cell, in the meta-GGA r²SCAN or LAK. With that density held, the empty levels are found at four special k-points. A line's energy is its level, plus the cost in total energy of the whole hole in the same functional, plus one constant for each method, which puts crystalline ZnO's highest peak at 537.6 eV, the median of seven published spectra, which span 1.1 eV. Lines are Gaussians, 1 eV wide at half height, and there are no vibrations or excitations of a second electron. Everything is for 528 to 548 eV. The edge is where the cross-section first reaches 0.25 Mb, the mean energy is weighted by it, and a peak is a maximum that stands out by 3% of the highest. An initial-state shift is the depth of r²SCAN's 1s level with no hole, less the mean in the perfect cell. For that, the levels of the half of the atoms that lie furthest from the defect are aligned with the perfect cell's. The O is the hydroxyl's, or at a vacancy the one within 4 Å whose level the vacancy changes most, up or down. It's compared with the O at the same site of the perfect film. A film's spectrum would be the mean over all its O. The initial-state shifts aren't corrected for the charged defect's periodic images or background. In, Ga and Zn count as bonded to O within 2.65, 2.35 and 2.5 Å, and to H within 2.45, 2.2 and 2.25, and H to O within 1.3.", "film's_making": "The film is modelled by 8 cubic, periodic and stoichiometric cells of 154 atoms, with no surface and no hydrogen of their own. A learned potential cooled each from a melt, at 10 K/ps from 1,900 to 700 K, at no pressure. r²SCAN relaxed the cells to zero pressure, though a cube keeps a shear stress of about 1 GPa, and aged them: it put a vacancy (neutral, and +2) or a proton at each O, or a hydride beside each metal atom, relaxed, undid that and relaxed again, and kept any form that was over 0.04 eV lower with no O–O or metal–metal bond. A wider search can still find lower ones. A sputtered or ALD film isn't made so, and its structure may differ.", "known_errors": "At three sites in r²SCAN with a whole hole, a 3×3×3 mesh in place of the four k-points changed the cross-section by 1% on average, and moved the edge and peaks by at most 0.1 eV, though a faint peak can come or go. No larger cell was tried, and no second code has repeated a spectrum.", "lab_check": "Six measured peaks of crystalline β-Ga₂O₃, In₂O₃ and Mg(OH)₂ were compared with our nearest ones. On the scale that we had fixed beforehand, from the highest peaks of ZnO and MgO, r²SCAN's with a whole hole were 1.0 eV off on average, or 30% of the peaks' spacing, which misses our bar of 15%. That matched different peaks of MgO, so after seeing the spectra we set the scale here on ZnO alone. On it the miss is 0.5 eV (15%) with a whole hole in either functional, which is no fresh test. Half a hole does as well on the oxides, but gives no separate first peak in the hydroxide. The heights weren't checked, and we found no measured spectrum of a film like these or of a defect.", "series": "O K edges: oxygen vacancies in amorphous In–Ga–Zn oxide (In:Ga:Zn = 1:3:6)", "cell": {"name": "cell 4, site 108", "atoms_with_no_defect": "In7 Ga21 Zn42 O84", "side_Å": 12.47, "film's_density_g/cm³": 5.44}, "charge": "+2", "metals_about_the_vacant_site_in_the_perfect_film": "InGa2Zn", "atoms_within_4_Å_of_the_defect_or_described_below,_by_their_numbers_in_this_cell,_xyz_in_Å": "the vacant site: 0.00 0.00 0.00; Zn 37: -2.29 0.30 0.16; In 0: 1.06 1.91 1.39; O 126: 0.32 2.40 -1.03; O 97: 2.47 0.97 0.30; O 73: -0.12 -2.58 1.00; Ga 20: 0.94 -2.60 -0.48; Ga 12: 0.11 1.35 -2.51; O 135: -2.49 -1.44 -0.56; O 93: 0.11 -2.20 -2.05; O 147: -1.37 0.22 -2.70; Ga 21: -1.54 -1.51 -2.19; O 122: 0.41 0.85 3.00; O 124: -2.46 0.84 1.93; O 103: 2.63 -1.81 -0.63; O 82: -2.53 1.87 -0.89; O 114: 1.38 0.21 -3.17; Zn 32: -1.28 0.09 3.23; Zn 54: -1.98 -3.07 0.50; Zn 57: 3.62 -0.55 0.80; Zn 35: -1.30 3.52 -0.50; O 139: -0.29 3.52 1.47; Zn 62: 3.13 2.20 -1.03", "about_this_form": ["A wider search in r²SCAN has since found a lower form at this site and charge."], "O": "atom 73", "is": "the most changed O within 4 Å", "neighbours_(and_how_many_O_each_metal_has)": "Ga at 1.82 Å (4 O), Zn at 1.95 Å (4 O), Zn at 1.99 Å (4 O)", "from_the_defect_Å": 2.77, "in_the_perfect_film": "Ga at 1.87 Å (4 O), Zn at 1.95 Å (4 O), Zn at 2.10 Å (4 O), Zn at 2.11 Å (4 O)", "moved_from_there_Å": 0.22, "initial-state_shift_in_r²SCAN_eV": 0.14, "of_which_the_change_from_the_perfect_film_eV": -0.5, "absorption_in_the_perfect_film": {"cross-section_in_Mb_at_every_0.5_eV_from_528_eV": {"r²SCAN, whole hole": "0.00 0.00 0.00 0.00 0.00 0.00 0.01 0.03 0.12 0.30 0.51 0.69 0.96 1.32 1.36 1.04 0.83 0.75 0.75 0.77 0.83 0.87 0.75 0.64 0.51 0.39 0.33 0.35 0.39 0.40 0.36 0.35 0.39 0.43 0.41 0.38 0.39 0.44 0.44 0.43 0.43", "r²SCAN, half a hole": "0.00 0.00 0.00 0.00 0.00 0.00 0.01 0.06 0.16 0.29 0.40 0.53 0.82 1.25 1.32 1.15 1.03 0.97 0.96 0.94 0.99 1.00 0.97 0.91 0.72 0.54 0.49 0.51 0.51 0.45 0.43 0.47 0.50 0.48 0.44 0.46 0.50 0.50 0.50 0.51 0.47", "LAK, whole hole": "0.00 0.00 0.00 0.00 0.00 0.00 0.01 0.06 0.16 0.35 0.54 0.72 1.01 1.34 1.26 0.92 0.76 0.71 0.72 0.73 0.78 0.82 0.73 0.62 0.49 0.37 0.32 0.34 0.38 0.38 0.35 0.35 0.40 0.42 0.40 0.36 0.39 0.42 0.42 0.41 0.41"}, "peaks_in_eV_(and_Mb)": {"r²SCAN, whole hole": "534.8 (1.41), 538.3 (0.88), 542.2 (0.40), 544.6 (0.43)", "r²SCAN, half a hole": "534.8 (1.35), 538.3 (1.01), 544.1 (0.50)", "LAK, whole hole": "534.6 (1.37), 538.4 (0.82), 544.5 (0.42)"}, "edge_eV": {"r²SCAN, whole hole": 532.39, "r²SCAN, half a hole": 532.35, "LAK, whole hole": 532.25}, "mean_energy_eV": {"r²SCAN, whole hole": 538.74, "r²SCAN, half a hole": 539.07, "LAK, whole hole": 538.67}}, "absorption_with_the_defect": {"cross-section_in_Mb_at_every_0.5_eV_from_528_eV": {"r²SCAN, whole hole": "0.00 0.00 0.00 0.00 0.00 0.01 0.04 0.13 0.29 0.46 0.59 0.77 0.98 1.12 1.10 1.01 0.99 0.99 0.87 0.83 0.79 0.66 0.52 0.41 0.32 0.29 0.31 0.34 0.37 0.37 0.39 0.40 0.38 0.36 0.36 0.34 0.31 0.33 0.37 0.39 0.42", "r²SCAN, half a hole": "0.00 0.00 0.00 0.00 0.00 0.02 0.07 0.16 0.26 0.36 0.47 0.64 0.89 1.05 1.07 1.08 1.17 1.16 1.13 1.18 1.13 1.00 0.78 0.55 0.42 0.40 0.43 0.45 0.46 0.47 0.48 0.47 0.46 0.44 0.40 0.35 0.35 0.39 0.42 0.46 0.44", "LAK, whole hole": "0.00 0.00 0.00 0.00 0.00 0.01 0.06 0.16 0.33 0.50 0.62 0.80 0.98 1.04 1.00 0.96 0.96 0.95 0.82 0.79 0.76 0.64 0.53 0.41 0.32 0.29 0.30 0.34 0.35 0.35 0.37 0.38 0.36 0.35 0.36 0.33 0.30 0.32 0.36 0.38 0.40"}, "peaks_in_eV_(and_Mb)": {"r²SCAN, whole hole": "534.6 (1.13), 543.4 (0.40)", "r²SCAN, half a hole": "536.2 (1.19), 537.5 (1.18), 543.1 (0.48)", "LAK, whole hole": "534.4 (1.04), 543.3 (0.39)"}, "edge_eV": {"r²SCAN, whole hole": 531.89, "r²SCAN, half a hole": 531.95, "LAK, whole hole": 531.79}, "mean_energy_eV": {"r²SCAN, whole hole": 538.33, "r²SCAN, half a hole": 538.66, "LAK, whole hole": 538.28}}, "change_from_the_perfect_film_eV": {"edge": {"r²SCAN, whole hole": -0.49, "r²SCAN, half a hole": -0.4, "LAK, whole hole": -0.46}, "mean energy": {"r²SCAN, whole hole": -0.41, "r²SCAN, half a hole": -0.4, "LAK, whole hole": -0.4}}, "run_times": ["r²SCAN ground state, with core levels and field gradients, in VASP, 2 runs (153 to 154 atoms): 477 to 820 s each on 16 vCPUs (AMD EPYC, Intel Xeon).", "r²SCAN single point with a core hole, and its absorption at that density, in VASP, 2 runs (153 to 154 atoms): 1,272 to 1,424 s each on 16 vCPUs (AMD EPYC, Intel Xeon).", "r²SCAN single point with half a core hole, and its absorption at that density, in VASP, 2 runs (153 to 154 atoms): 1,751 to 2,130 s each on 16 vCPUs (AMD EPYC, Intel Xeon).", "LAK single point with a core hole, and its absorption at that density, in VASP, 2 runs (153 to 154 atoms): 1,319 to 2,306 s each on 16 vCPUs (AMD EPYC, Intel Xeon).", "LAK ground state, with core levels and field gradients, in VASP, 2 runs (153 to 154 atoms): 521 to 734 s each on 16 vCPUs (AMD EPYC, Intel Xeon)."]}